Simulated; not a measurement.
{"material": "amorphous SiO₂/largely crystalline HfO₂ with an oxide layer of 75% Ta and 25% Sr", "family": "dipole layers between amorphous silica and largely crystalline hafnia", "design": {"dopant": "Ta", "codopant": "Sr", "share": 25}, "added_cations_1e14_per_cm2": {"Sr": 1.81, "Ta": 5.44}, "method": "Learned potentials made this structure. NEP89 quenched the two films, and PET-MAD relaxed them, and then, with every mass set to 25 u, melted the middle of the stack at 5000 K, held it at 3200 K for 4.5 ps, cooled it to 1400 K in 9 ps and then to 100 K, and relaxed it. r²SCAN at 500 eV (PAW, Γ point, dipole correction) then relaxed it for up to 12 steps, towards 0.12 eV/Å. Atoms tagged 0 stayed where the potentials put them, and those tagged 2 moved as one body. The undoped stacks' and crystalline oxides' values were calculated beforehand in the DFT code, with the same PAW files. A threshold shift is the vacuum step of a blank, which is the same stack with a layer of HfO₂, less this stack's.", "check_against_measurements": "This method missed its check: for six elements, differences between mean shifts were 0.32 V off, where 0.25 was allowed and predicting no change gives 0.44. That supports a large change's direction, and not its size. The other quantities are unchecked. Measured with Sr alone, in other stacks: the most negative of five caps of unknown dose (Kirsch et al., Applied Physics Letters, 2008), whose shifts were 0.25 to 0.6 V in size (Sivasubramani et al., VLSI Symposium 2007).", "limits": "There is no silicon channel, gate metal or fixed charge, and the layer was put at the interface by hand. The potentials have no explicit long-range electrostatics. PET-MAD's energies favour large dipoles more than r²SCAN's do, so it probably exaggerates differences between layers. The slab's free faces can set its gap. The melt's height is fixed by an assumed volume for each oxide, which the added thickness mostly repeats.", "note": "This is one small glass. Its step scatters from glass to glass by 0.6 to 1.2 V, depending on the layer, so only the mean of many is a prediction. A state's shares are as the DFT code divides it among the atoms, and another division would give other shares.", "zero_of_the_shifts": "The blank only adds HfO₂ to HfO₂, which should shift nothing, yet its vacuum step lies 0.26 ± 0.05 V from that of the stack with no layer, for an unknown cause. So the zero of these shifts is unsure by about that much, and those from the blank were mostly more negative than the measured ones.", "threshold_shift_of_all_cells_V": {"mean": -0.465, "standard_error": 0.065, "cells": 127, "mean_from_the_stack_with_no_layer": -0.205}, "r2SCAN": {"vacuum_step_hafnia_less_silica_eV": -1.189, "slab_gap_eV": 4.317, "highest_filled_state_shares": {"O": 0.96, "Si": 0.01, "Hf": 0.02, "Ta": 0.01, "Sr": 0.0}, "lowest_empty_state_shares": {"O": 0.38, "Si": 0.0, "Hf": 0.14, "Ta": 0.48, "Sr": 0.0}, "threshold_shift_V": -0.1, "largest_force_left_eV_per_angstrom": 0.272, "dopants": {"Sr": {"effective_coordination_number": 4.36, "oxygen_bond_angstrom": 2.466, "share_of_its_oxygens_on_Si": 0.43, "share_of_its_oxygens_on_Hf": 0.29}, "Ta": {"effective_coordination_number": 4.83, "oxygen_bond_angstrom": 1.926, "share_of_its_oxygens_on_Si": 0.26, "share_of_its_oxygens_on_Hf": 0.56}}, "Si_O_Si_bridges": 44, "oxygens_on_one_Si": 8, "O_O_bonds": 0}, "structure_from_the_learned_potentials": {"cell_angstrom": [10.5, 10.5, 30.0], "elements": "O O O Si O Si Si Si Si O O O Si O O Si O O Si O Si O O Si O Si O Si O Si O O O O O Si O O Si O Si O O O O O O Si O O O O O O O Si O Si Si Si Si O Si O O O O O Si O O O O Hf O Hf Hf O O O O O O O O O Hf Hf O O O Hf O Hf O O O O Hf O Hf O O O Hf O Hf Hf O O O O Hf Hf Hf O Hf Hf O Hf O O O Hf Hf Hf O O O Hf O Hf O O O O O O O O Hf O O O Ta O Sr O Ta O O Ta Ta O Ta O O O O O O O O O O Sr Ta O O", "tags": "1010011110010111110000110000100011111101010100100001000111101011010101002212212212222111212111222221221121112122122111121111221212211121211112221111111111111111111111111", "positions_angstrom": [[2.493, 5.25, 10.846], [8.64, 5.703, 7.771], [1.88, 9.699, 9.294], [5.654, 4.928, 6.961], [6.681, 10.021, 9.071], [6.234, 1.071, 9.373], [7.493, 4.959, 15.679], [2.677, 6.563, 11.902], [1.521, 4.791, 9.564], [6.353, 4.644, 8.408], [8.553, 8.902, 7.653], [7.716, 10.297, 14.819], [1.719, 0.686, 8.752], [8.732, 0.697, 12.196], [9.391, 6.025, 11.713], [9.592, 10.018, 11.556], [4.991, 0.875, 10.406], [0.624, 10.338, 11.878], [2.967, 1.622, 6.183], [2.766, 3.223, 5.872], [8.082, 9.222, 9.15], [2.188, 3.916, 8.241], [8.006, 7.787, 9.948], [1.811, 0.924, 11.667], [8.873, 7.211, 5.624], [7.969, 4.474, 8.618], [9.904, 9.843, 5.612], [2.728, 4.519, 6.826], [2.342, 8.276, 17.058], [0.227, 0.651, 6.153], [0.451, 7.987, 6.994], [4.494, 1.259, 5.69], [8.968, 3.279, 12.094], [9.23, 10.045, 9.958], [8.128, 4.574, 10.158], [2.752, 8.404, 9.546], [1.661, 1.539, 10.131], [6.928, 6.972, 12.107], [8.563, 2.838, 6.23], [3.178, 10.475, 11.822], [8.208, 5.837, 6.2], [7.279, 1.921, 10.326], [2.876, 1.287, 7.777], [6.826, 2.02, 13.112], [8.455, 3.114, 7.844], [5.592, 3.574, 6.096], [1.872, 6.568, 13.324], [9.53, 8.482, 6.44], [0.432, 0.506, 7.769], [6.58, 5.996, 6.153], [1.726, 0.815, 5.491], [2.166, 7.734, 10.892], [4.114, 5.325, 7.087], [0.811, 6.047, 8.78], [7.326, 1.817, 5.815], [8.38, 7.315, 11.474], [5.475, 9.262, 12.093], [4.486, 9.962, 11.02], [5.596, 7.71, 12.648], [1.43, 6.865, 7.528], [7.865, 2.019, 11.898], [1.761, 5.754, 6.377], [9.394, 4.506, 11.126], [0.263, 4.097, 10.353], [8.563, 4.352, 5.544], [2.738, 9.081, 14.729], [5.712, 1.647, 7.928], [4.266, 8.865, 9.859], [5.797, 2.002, 6.358], [9.15, 8.572, 12.157], [2.737, 7.598, 8.158], [9.898, 2.016, 5.849], [8.181, 3.056, 22.696], [9.655, 10.055, 24.08], [1.44, 10.11, 18.94], [9.656, 3.056, 24.08], [1.817, 8.305, 22.977], [6.76, 8.38, 20.77], [0.451, 4.804, 24.448], [2.93, 6.555, 22.693], [8.003, 1.463, 16.955], [5.652, 6.557, 22.499], [8.51, 1.307, 24.509], [3.258, 4.806, 24.507], [8.179, 6.559, 22.697], [4.291, 4.66, 20.494], [5.544, 3.054, 20.446], [2.769, 8.183, 19.14], [0.45, 8.306, 24.451], [5.164, 0.048, 15.327], [5.65, 10.056, 22.499], [5.398, 10.041, 20.304], [4.269, 8.328, 20.603], [0.123, 6.625, 20.355], [0.404, 3.055, 22.492], [5.699, 1.305, 24.456], [2.933, 3.056, 22.692], [8.51, 8.308, 24.509], [4.404, 3.054, 24.083], [3.819, 4.049, 17.636], [7.068, 1.307, 22.984], [3.257, 1.306, 24.506], [3.166, 6.23, 15.682], [0.541, 5.832, 15.961], [7.069, 4.806, 22.983], [4.208, 1.533, 20.034], [5.461, 6.588, 20.356], [0.031, 10.067, 20.402], [0.401, 10.054, 22.494], [6.806, 4.772, 20.862], [0.402, 6.556, 22.494], [8.511, 4.808, 24.508], [8.005, 8.403, 18.97], [7.066, 8.307, 22.986], [1.82, 4.804, 22.977], [2.869, 1.138, 17.105], [2.783, 4.883, 19.198], [3.655, 9.825, 16.485], [9.494, 1.316, 20.625], [4.401, 10.055, 24.084], [1.515, 8.285, 20.805], [4.019, 6.557, 18.885], [1.522, 4.764, 20.866], [8.028, 4.694, 19.075], [1.818, 1.306, 22.977], [9.655, 6.556, 24.08], [9.522, 4.936, 20.428], [5.699, 4.805, 24.453], [6.734, 1.296, 20.814], [4.402, 6.554, 24.083], [5.654, 3.055, 22.498], [8.092, 1.309, 18.985], [1.529, 6.458, 18.932], [9.432, 8.269, 20.543], [3.257, 8.306, 24.505], [3.893, 9.96, 18.73], [0.45, 1.306, 24.448], [9.312, 3.03, 18.857], [8.334, 5.06, 17.079], [1.532, 1.281, 20.818], [0.188, 3.031, 20.367], [2.929, 10.056, 22.693], [8.179, 10.057, 22.696], [5.698, 8.306, 24.458], [8.103, 1.675, 15.126], [10.497, 8.221, 15.493], [1.017, 3.673, 14.21], [5.872, 7.892, 14.236], [2.606, 1.144, 18.965], [2.013, 2.068, 12.742], [1.763, 2.967, 18.959], [1.792, 7.564, 15.234], [4.204, 4.78, 15.988], [4.271, 6.839, 12.266], [9.506, 6.818, 16.379], [8.386, 6.099, 14.919], [9.822, 2.054, 14.817], [9.547, 6.982, 18.34], [6.951, 6.532, 19.0], [6.733, 3.109, 18.855], [5.194, 8.595, 16.89], [7.36, 3.486, 15.12], [9.224, 10.09, 18.802], [3.641, 3.57, 14.746], [6.713, 10.094, 18.826], [4.447, 1.6, 13.56], [6.49, 9.041, 15.593], [5.959, 5.445, 15.879], [7.886, 8.236, 16.753]]}, "structure_after_r2SCAN": {"cell_angstrom": [10.5, 10.5, 30.0], "elements": "O O O Si O Si Si Si Si O O O Si O O Si O O Si O Si O O Si O Si O Si O Si O O O O O Si O O Si O Si O O O O O O Si O O O O O O O Si O Si Si Si Si O Si O O O O O Si O O O O Hf O Hf Hf O O O O O O O O O Hf Hf O O O Hf O Hf O O O O Hf O Hf O O O Hf O Hf Hf O O O O Hf Hf Hf O Hf Hf O Hf O O O Hf Hf Hf O O O Hf O Hf O O O O O O O O Hf O O O Ta O Sr O Ta O O Ta Ta O Ta O O O O O O O O O O Sr Ta O O", "tags": "1010011110010111110000110000100011111101010100100001000111101011010101002212212212222111212111222221221121112122122111121111221212211121211112221111111111111111111111111", "positions_angstrom": [[2.504, 5.196, 10.763], [8.64, 5.703, 7.771], [1.857, 9.691, 9.262], [5.654, 4.928, 6.961], [6.681, 10.021, 9.071], [6.259, 1.074, 9.353], [7.33, 4.94, 15.416], [2.663, 6.505, 11.779], [1.499, 4.767, 9.528], [6.353, 4.644, 8.408], [8.553, 8.902, 7.653], [7.4, 10.222, 14.484], [1.719, 0.686, 8.752], [8.838, 0.725, 12.147], [9.424, 6.041, 11.657], [9.597, 9.962, 11.535], [5.05, 0.889, 10.434], [0.652, 10.162, 11.836], [2.967, 1.622, 6.183], [2.766, 3.223, 5.872], [8.082, 9.222, 9.15], [2.188, 3.916, 8.241], [7.982, 7.779, 9.924], [1.802, 0.788, 11.684], [8.873, 7.211, 5.624], [7.969, 4.474, 8.618], [9.904, 9.843, 5.612], [2.728, 4.519, 6.826], [2.0, 8.285, 16.741], [0.227, 0.651, 6.153], [0.451, 7.987, 6.994], [4.494, 1.259, 5.69], [8.958, 3.279, 12.056], [9.244, 10.022, 9.942], [8.139, 4.588, 10.153], [2.765, 8.428, 9.508], [1.662, 1.489, 10.172], [6.915, 6.856, 12.043], [8.563, 2.838, 6.23], [3.217, 10.411, 11.763], [8.208, 5.837, 6.2], [7.356, 1.914, 10.231], [2.876, 1.287, 7.777], [6.816, 1.949, 12.927], [8.455, 3.114, 7.844], [5.592, 3.574, 6.096], [1.788, 6.56, 13.141], [9.53, 8.482, 6.44], [0.432, 0.506, 7.769], [6.58, 5.996, 6.153], [1.726, 0.815, 5.491], [2.195, 7.723, 10.826], [4.114, 5.325, 7.087], [0.811, 6.047, 8.78], [7.326, 1.817, 5.815], [8.359, 7.281, 11.441], [5.518, 9.142, 11.948], [4.529, 9.936, 10.954], [5.561, 7.595, 12.508], [1.43, 6.865, 7.528], [7.936, 2.006, 11.788], [1.761, 5.754, 6.377], [9.417, 4.508, 11.117], [0.243, 4.066, 10.296], [8.563, 4.352, 5.544], [2.474, 9.026, 14.422], [5.712, 1.647, 7.928], [4.277, 8.922, 9.735], [5.797, 2.002, 6.358], [9.059, 8.562, 12.149], [2.737, 7.598, 8.158], [9.898, 2.016, 5.849], [7.65, 3.046, 22.322], [9.124, 10.045, 23.706], [0.961, 10.097, 18.563], [9.125, 3.045, 23.706], [1.286, 8.295, 22.603], [6.251, 8.355, 20.414], [-0.081, 4.793, 24.074], [2.399, 6.545, 22.319], [7.367, 1.351, 16.66], [5.12, 6.547, 22.125], [7.978, 1.296, 24.135], [2.727, 4.795, 24.133], [7.648, 6.548, 22.323], [3.782, 4.67, 20.18], [5.022, 3.065, 20.07], [2.312, 8.174, 18.772], [-0.081, 8.296, 24.077], [4.834, 0.082, 15.03], [5.119, 10.045, 22.126], [4.903, 10.042, 19.942], [3.784, 8.324, 20.212], [-0.356, 6.638, 19.987], [-0.127, 3.044, 22.118], [5.167, 1.295, 24.082], [2.401, 3.045, 22.318], [7.979, 8.297, 24.135], [3.873, 3.044, 23.709], [3.459, 3.95, 17.413], [6.536, 1.296, 22.61], [2.726, 1.296, 24.132], [2.942, 6.203, 15.499], [0.328, 5.86, 15.865], [6.538, 4.796, 22.609], [3.684, 1.557, 19.678], [4.996, 6.576, 19.981], [-0.455, 10.05, 20.033], [-0.13, 10.044, 22.12], [6.3, 4.762, 20.492], [-0.129, 6.546, 22.12], [7.98, 4.798, 24.134], [7.552, 8.387, 18.649], [6.534, 8.297, 22.612], [1.288, 4.794, 22.603], [2.299, 1.151, 16.669], [2.313, 4.866, 18.857], [3.291, 9.845, 16.12], [9.003, 1.305, 20.296], [3.87, 10.045, 23.71], [1.013, 8.298, 20.432], [3.585, 6.523, 18.499], [1.026, 4.721, 20.486], [7.552, 4.659, 18.734], [1.287, 1.296, 22.603], [9.124, 6.546, 23.706], [9.043, 4.924, 20.05], [5.168, 4.794, 24.079], [6.212, 1.297, 20.444], [3.871, 6.544, 23.709], [5.122, 3.044, 22.125], [7.582, 1.283, 18.678], [1.106, 6.462, 18.614], [8.93, 8.273, 20.248], [2.726, 8.295, 24.131], [3.416, 10.024, 18.358], [-0.082, 1.296, 24.074], [8.816, 2.979, 18.489], [8.15, 5.078, 16.826], [1.046, 1.289, 20.409], [-0.312, 3.022, 19.981], [2.398, 10.046, 22.319], [7.647, 10.046, 22.322], [5.166, 8.295, 24.084], [7.823, 1.569, 14.888], [10.238, 8.169, 15.128], [1.201, 2.706, 14.998], [5.663, 7.769, 14.108], [2.103, 1.133, 18.596], [1.951, 1.838, 12.862], [1.238, 2.962, 18.513], [1.541, 7.486, 14.925], [4.039, 4.812, 15.862], [4.262, 6.712, 12.106], [9.272, 6.831, 16.104], [8.183, 6.091, 14.645], [9.589, 1.715, 14.894], [9.193, 7.077, 18.063], [6.52, 6.509, 18.642], [6.239, 3.108, 18.495], [4.8, 8.623, 16.61], [7.265, 3.472, 14.851], [8.746, 10.09, 18.462], [3.651, 3.582, 14.598], [6.235, 10.06, 18.5], [4.442, 1.763, 13.259], [6.165, 9.057, 15.368], [5.813, 5.402, 15.755], [7.535, 8.251, 16.492]]}, "run_times": ["melt and quench of 2 cells with the learned potential PET-MAD, 64 runs (169 atoms): 2,132 to 3,980 s each on 4 vCPUs (AMD EPYC, Intel Xeon).", "r²SCAN relaxation, 128 runs (169 atoms): 130 to 752 s each on 16 vCPUs (AMD EPYC, Intel Xeon).", "HSE06 single point, 4 runs (169 atoms): 419 to 652 s each on 16 vCPUs (AMD EPYC)."]}